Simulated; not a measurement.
{"formula": "La2O2S", "space_group": "P6_3/mmc", "property": "refractive index and optical absorption", "method": {"name": "r²SCAN by independent particles, moved to HSE06's gap, without excitons, local fields, phonons or spin–orbit coupling", "program": "dft", "known_error": "In our tests on 54 crystals with direct gaps over 1.2 eV, it missed the refractive index measured below the gap by 3% on average, while Abbe numbers were about a quarter too high, and absorption near the edge was often only half the measured."}, "notes": ["r²SCAN misplaces the f levels of La, so the transitions from or to them are unreliable.", "The onsets share the error of HSE06's gap. In our tests on 150 semiconductors to which it gave 1 to 4 eV, HSE06 missed the measured gap by 0.3 eV on average, and was up to about 1 eV too narrow in ionic ones.", "The remaining notes are on the crystal's structure and ground state.", "The gap in r²SCAN is typically 20 to 30% too narrow, by our tests."], "values": {"refractive_index_at_long_wavelengths": 2.16, "electronic_permittivity": 4.65, "refractive_index_at_589_nm": 2.22, "refractive_index_at_589_nm_by_polarisation": {"across c": 2.21, "along c": 2.24}, "birefringence_at_long_wavelengths": 0.032, "birefringence_at_589_nm": 0.035, "abbe_number": 26, "onset_of_direct_absorption_at_1_per_μm_eV": 4.25, "onset_above_band_gap_eV": 0.35, "onset_of_direct_absorption_at_10_per_μm_eV": 4.77, "direct_absorption_at_589_nm_per_μm": 0, "efficiency_of_an_ideal_solar_cell_0.5_μm_thick_by_direct_absorption_percent": 0.0}, "measured": ["Measured on La2O2S (P-3m1): electronic permittivity 4.67.", "Measured on La2O2S (P-3m1): refractive index 2.21.", "Measured on La2O2S (hexagonal, P-3m1): refractive index 2.2 (single crystal)."], "structure": {"cell": {"a": 4.04, "c": 14.154}, "sites": [["La", "4f", "1/3", "2/3", 0.1084], ["O", "4f", "1/3", "2/3", 0.5632], ["S", "2b", 0, 0, 0.25]], "relaxed_in": "r²SCAN", "starting_structure": "a calculated one from the Alexandria database"}, "ground_state": {"method": "r²SCAN", "program": "dft", "energy_above_hull_meV_per_atom": 29, "magnetic_order": "none"}, "notes_on_the_results": {"notes": ["Every transition is moved up by 0.83 eV, which makes the least direct gap 4.04 eV, as in HSE06. The band gap in HSE06 is 3.90 eV, and without phonons nothing is absorbed between the two.", "The transition across r²SCAN's least direct gap, at Γ, is forbidden or nearly so: its Kane energy 2|p|²/m is under 0.01 eV. The first transition at that point whose mean Kane energy is 1 eV or more lies 1.32 eV higher.", "Some polarisation reaches 1 per μm at 4.23 eV, and at 4.46 eV all of them do, a spread of 0.23 eV. By axis, it is first reached at 4.23 eV across c and 4.46 eV along c.", "Up to 11 eV, the mean ε₂, smoothed by 0.1 eV, has peaks of 6.5 at 6.7 eV, 6.4 at 8.6 eV and 7.4 at 10.0 eV.", "The remaining notes are on the crystal's structure and ground state.", "The crystal lies 29 meV per atom above another structure of this formula, a measured one (COD 2106402) in space group P-3m1."]}, "run_times": {"this_property": ["HSE06 single point with band energies (10 atoms, 50 k-points, bands at 5 k-points): 12 s on 16 vCPUs (AMD EPYC).", "r²SCAN single point with independent-particle optics (10 atoms, 98 k-points, 127 bands, k·p interpolation between the k-points): 59 s on 4 vCPUs (AMD EPYC).", "r²SCAN single point with independent-particle optics (10 atoms, 98 k-points, 1 k-point for the optics, 67 empty bands): 11 s on 4 vCPUs (AMD EPYC).", "Together these used 7.9 vCPU-minutes."]}}